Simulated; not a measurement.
{"series": "Core levels after adsorption of water and the alcohols, ROH, on amorphous SiO₂ with 4.1 OH per nm²", "what_changes": "the group R", "about": "These values are gathered from the members' own records, and the series may have further members that aren't given here. A pair of members is compared in the methods that have both. The methods disagree on it if two put it in opposite orders, each by more than any stated margin, and it's otherwise too close to tell if one is within that margin. Signs are counted likewise. A percentage is null where the mean size is within the margin. Agreement between methods doesn't show that they're right.", "quantities": [{"quantity": "O 1s binding energy from the clean face's vacuum level, in eV", "methods_and_checks": ["Plane-wave PAW DFT in VASP 6.6.1, as the difference of total energies with and without a core hole, corrected on a surface for the hole's periodic images. Each functional takes the same structure, which r²SCAN+rVV10 in our DFT code relaxed, mostly from a learned potential's proposal. Each element's binding energies are tied to one measured line, so the functionals' agreement on their size shows little, and it's their changes between members that test them. The runs have a frozen core, and on our test molecules r²SCAN's 2p shifts of Al, Si, P and S were on average 6 to 7% larger than all-electron PySCF's, by up to 0.6 eV, and some metals' were off by as large a share or more. A small shift whose initial- and final-state parts nearly cancel can be off by a larger one. A member with unlike atoms of an element gives the sort that its note names. Unless the quantity names an element, that atom can be of another element from one member to the next, as the one that binds comes first. Outside metals each face has its own zero, its vacuum level, so a change of binding energy between faces includes that of their potentials, and spectra wouldn't show it as it stands. Members can differ in their site and coverage, and their own records have the known errors."], "members": [{"member": "H2O", "note": "1s of O in H2O (which has no bond to the surface), bonded to 2 H; its sort is unchecked against measurements", "r²SCAN": 539.18, "HSE06": 539.17, "PBEsol": 539.09}, {"member": "MeOH", "note": "1s of O in MeOH (which has no bond to the surface), bonded to H and C; its sort is unchecked against measurements", "r²SCAN": 538.78, "HSE06": 538.76, "PBEsol": 538.79}, {"member": "EtOH", "note": "1s of O in EtOH (which has no bond to the surface), bonded to H and C; its sort is unchecked against measurements", "r²SCAN": 538.57, "HSE06": 538.55, "PBEsol": 538.58}, {"member": "iPrOH", "note": "1s of O in iPrOH (which has no bond to the surface), bonded to H and C; its sort is unchecked against measurements", "r²SCAN": 538.3, "HSE06": 538.29, "PBEsol": 538.32}, {"member": "BuOH", "note": "1s of O in BuOH (which has no bond to the surface), bonded to H and C; its sort is unchecked against measurements", "r²SCAN": 538.46, "HSE06": 538.45, "PBEsol": 538.48}, {"member": "tBuOH", "note": "1s of O in tBuOH (which has no bond to the surface), bonded to H and C; its sort is unchecked against measurements", "r²SCAN": 538.72, "HSE06": 538.71, "PBEsol": 538.74}], "agreement": {"margin": 0.1, "all methods": {"on_each_member's_sign": {"agree": 6, "disagree": 0}, "on_each_pair's_order": {"agree": 13, "disagree": 0, "too_close_to_tell": 2}}, "HSE06 against r²SCAN": {"on_each_member's_sign": {"agree": 6, "disagree": 0}, "on_each_pair's_order": {"agree": 13, "disagree": 0, "too_close_to_tell": 2}, "mean_difference": -0.0133, "mean_absolute_difference_as_percent_of_the_mean_size": 0.0, "mean_absolute_difference_in_changes_between_members_as_percent_of_their_mean_size": 1.5}, "PBEsol against r²SCAN": {"on_each_member's_sign": {"agree": 6, "disagree": 0}, "on_each_pair's_order": {"agree": 13, "disagree": 0, "too_close_to_tell": 2}, "mean_difference": -0.00167, "mean_absolute_difference_as_percent_of_the_mean_size": 0.0, "mean_absolute_difference_in_changes_between_members_as_percent_of_their_mean_size": 10.7}}}, {"quantity": "shift of the named atom's line from the free molecule's, in eV", "methods_and_checks": ["Plane-wave PAW DFT in VASP 6.6.1, as the difference of total energies with and without a core hole, corrected on a surface for the hole's periodic images. Each functional takes the same structure, which r²SCAN+rVV10 in our DFT code relaxed, mostly from a learned potential's proposal. Each element's binding energies are tied to one measured line, so the functionals' agreement on their size shows little, and it's their changes between members that test them. The runs have a frozen core, and on our test molecules r²SCAN's 2p shifts of Al, Si, P and S were on average 6 to 7% larger than all-electron PySCF's, by up to 0.6 eV, and some metals' were off by as large a share or more. A small shift whose initial- and final-state parts nearly cancel can be off by a larger one. A member with unlike atoms of an element gives the sort that its note names. Unless the quantity names an element, that atom can be of another element from one member to the next, as the one that binds comes first. Outside metals each face has its own zero, its vacuum level, so a change of binding energy between faces includes that of their potentials, and spectra wouldn't show it as it stands. Members can differ in their site and coverage, and their own records have the known errors."], "members": [{"member": "H2O", "note": "1s of O in H2O (which has no bond to the surface), bonded to 2 H; counted from free H2O's O bonded to 2 H; its sort is unchecked against measurements", "r²SCAN": -0.72, "HSE06": -0.73, "PBEsol": -0.81}, {"member": "MeOH", "note": "1s of O in MeOH (which has no bond to the surface), bonded to H and C; counted from free MeOH's O bonded to H and C; its sort is unchecked against measurements", "r²SCAN": -0.33, "HSE06": -0.34, "PBEsol": -0.39}, {"member": "EtOH", "note": "1s of O in EtOH (which has no bond to the surface), bonded to H and C; counted from free EtOH's O bonded to H and C; its sort is unchecked against measurements", "r²SCAN": -0.2, "HSE06": -0.21, "PBEsol": -0.25}, {"member": "iPrOH", "note": "1s of O in iPrOH (which has no bond to the surface), bonded to H and C; counted from free iPrOH's O bonded to H and C; its sort is unchecked against measurements", "r²SCAN": -0.2, "HSE06": -0.21, "PBEsol": -0.25}, {"member": "BuOH", "note": "1s of O in BuOH (which has no bond to the surface), bonded to H and C; counted from free BuOH's O bonded to H and C; its sort is unchecked against measurements", "r²SCAN": -0.18, "HSE06": -0.19, "PBEsol": -0.23}, {"member": "tBuOH", "note": "1s of O in tBuOH (which has no bond to the surface), bonded to H and C; counted from free tBuOH's O bonded to H and C; its sort is unchecked against measurements", "r²SCAN": 0.44, "HSE06": 0.44, "PBEsol": 0.4}], "agreement": {"margin": 0.1, "all methods": {"on_each_member's_sign": {"agree": 6, "disagree": 0}, "on_each_pair's_order": {"agree": 12, "disagree": 0, "too_close_to_tell": 3}}, "HSE06 against r²SCAN": {"on_each_member's_sign": {"agree": 6, "disagree": 0}, "on_each_pair's_order": {"agree": 12, "disagree": 0, "too_close_to_tell": 3}, "mean_difference": -0.00833, "mean_absolute_difference_as_percent_of_the_mean_size": 2.4, "mean_absolute_difference_in_changes_between_members_as_percent_of_their_mean_size": 0.8}, "PBEsol against r²SCAN": {"on_each_member's_sign": {"agree": 6, "disagree": 0}, "on_each_pair's_order": {"agree": 12, "disagree": 0, "too_close_to_tell": 3}, "mean_difference": -0.0567, "mean_absolute_difference_as_percent_of_the_mean_size": 16.4, "mean_absolute_difference_in_changes_between_members_as_percent_of_their_mean_size": 4.5}}}, {"quantity": "C 1s binding energy from the clean face's vacuum level, in eV", "methods_and_checks": ["Plane-wave PAW DFT in VASP 6.6.1, as the difference of total energies with and without a core hole, corrected on a surface for the hole's periodic images. Each functional takes the same structure, which r²SCAN+rVV10 in our DFT code relaxed, mostly from a learned potential's proposal. Each element's binding energies are tied to one measured line, so the functionals' agreement on their size shows little, and it's their changes between members that test them. The runs have a frozen core, and on our test molecules r²SCAN's 2p shifts of Al, Si, P and S were on average 6 to 7% larger than all-electron PySCF's, by up to 0.6 eV, and some metals' were off by as large a share or more. A small shift whose initial- and final-state parts nearly cancel can be off by a larger one. A member with unlike atoms of an element gives the sort that its note names. Unless the quantity names an element, that atom can be of another element from one member to the next, as the one that binds comes first. Outside metals each face has its own zero, its vacuum level, so a change of binding energy between faces includes that of their potentials, and spectra wouldn't show it as it stands. Members can differ in their site and coverage, and their own records have the known errors."], "members": [{"member": "MeOH", "note": "1s of C in MeOH (which has no bond to the surface), bonded to 3 H and O; its sort is unchecked against measurements", "r²SCAN": 292.2, "HSE06": 292.22, "PBEsol": 292.1}, {"member": "EtOH", "note": "1s of C in EtOH (which has no bond to the surface), bonded to 2 H, O and C; its sort is unchecked against measurements", "r²SCAN": 292.15, "HSE06": 292.18, "PBEsol": 292.09}, {"member": "iPrOH", "note": "1s of C in iPrOH (which has no bond to the surface), bonded to H, O and 2 C; its sort is unchecked against measurements", "r²SCAN": 292.06, "HSE06": 292.11, "PBEsol": 292.05}, {"member": "BuOH", "note": "1s of C in BuOH (which has no bond to the surface), bonded to 2 H, O and C; its sort is unchecked against measurements", "r²SCAN": 291.94, "HSE06": 291.98, "PBEsol": 291.89}, {"member": "tBuOH", "note": "1s of C in tBuOH (which has no bond to the surface), bonded to O and 3 C; its sort is unchecked against measurements", "r²SCAN": 292.33, "HSE06": 292.41, "PBEsol": 292.37}], "agreement": {"margin": 0.1, "all methods": {"on_each_member's_sign": {"agree": 5, "disagree": 0}, "on_each_pair's_order": {"agree": 7, "disagree": 0, "too_close_to_tell": 3}}, "HSE06 against r²SCAN": {"on_each_member's_sign": {"agree": 5, "disagree": 0}, "on_each_pair's_order": {"agree": 8, "disagree": 0, "too_close_to_tell": 2}, "mean_difference": 0.044, "mean_absolute_difference_as_percent_of_the_mean_size": 0.0, "mean_absolute_difference_in_changes_between_members_as_percent_of_their_mean_size": 15.2}, "PBEsol against r²SCAN": {"on_each_member's_sign": {"agree": 5, "disagree": 0}, "on_each_pair's_order": {"agree": 7, "disagree": 0, "too_close_to_tell": 3}, "mean_difference": -0.036, "mean_absolute_difference_as_percent_of_the_mean_size": 0.0, "mean_absolute_difference_in_changes_between_members_as_percent_of_their_mean_size": 35.9}}}]}